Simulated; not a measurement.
{"step": "Ni(cyclo[C(CHCH3)CHCHCHCH])* → Ni* + cyclo[C(CHCH3)CHCHCHCH]*", "face": "NiAl(110)", "about": "Part of a network of reactions for the thermal atomic layer deposition of NiAl on itself. The slab was cut from the crystal at rev-vdW-DF2's lattice (a = 2.881 Å), and is 6.2 Å thick, with its lowest 50% of atoms held and Al and Ni outermost. In rev-vdW-DF2 it had the lowest surface energy of 8 endings of 5 low-index faces that aren't polar, each in its smallest cell, at chemical potentials midway between those of the film's equilibria with its two neighbouring solids. In rev-vdW-DF2's tests of this slab with Cl, CO and an adatom, a finer k-mesh than the energies' moved an energy of adsorption by up to 0.02 eV (1.2%), a wider cell (where the site was the same) by 0.01 eV (1.1%), and more held layers by 0.04 eV (2.9%), where the percentages are of those energies' mean size.", "method": "Plane-wave PAW DFT in our DFT code. rev-vdW-DF2 made the structures and vibrations, from starts that learned potentials proposed, and r²SCAN+rVV10, optB88-vdW and RPBE are single points on those structures. optB88-vdW is close kin to rev-vdW-DF2, so their agreement shows little, and RPBE has no dispersion, so it binds large fragments too weakly. A star marks what is adsorbed. Each fragment is alone in its cell on a clean face, where a film that grows is crowded and rough. Energies are electronic, with no zero-point energy unless they say so. The slab is Al32Ni32, with its lowest 32 atoms held, in a cell of 0.94 nm² by 25 Å, with a dipole correction. Its k-mesh is 2×2 shifted for structures and 3×3 for energies, which are extrapolated from a Gaussian smearing of 0.2 eV. Each energy had a search for lower electronic states. rev-vdW-DF2's also tested for a magnet, and the other methods have spin only where it found one. Wavenumbers are with the slab held still, so by the reduced mass the stretch of a bond to one of its atoms is too low, by up to about half where that atom is much the lighter. Reactants and products are each at their lowest found, and apart, from runs that aren't among those timed here. Atoms count as bonded within 1.22 times the sum of their covalent radii plus 0.1 Å, and hollows of different stacking aren't told apart.", "search": "The learned potential PET-MAD began 32 scans, and refined the lowest, which it also tried at 24 other places. Another learned potential climbed from 32 copies of the lowest tops. DFT tried 2 of the lowest paths, and a lower one may exist. Moves between sites and conformers are taken to be faster than the step. One calculator jumped between all these structures, which is the likely cause of any warning on its trajectory's energy.", "known_errors": ["Against 15 barriers of small molecules on Ru, Rh, Ir and NiAl, derived from measurements (three are those of functionals that match molecular beams, one of them RPBE), the mean absolute error was 0.41 eV (46% of the mean size) in rev-vdW-DF2, 0.50 (55%) in r²SCAN+rVV10, 0.35 (39%) in optB88-vdW and 0.16 (18%) in RPBE. On average rev-vdW-DF2 put the 7 from the gas 0.56 eV (77%) too low, the 5 splittings on the surface 0.29 eV (31%) too low and the 3 recombinations 0.28 eV (22%) too high. In rev-vdW-DF2, 29 differences between them of over 0.2 eV (0.87 on average) were 58% off, and 86% had the right sign. So rev-vdW-DF2 missed our pass mark (0.2 eV and 25%, with differences under 50% off and 85% right in sign). RPBE met it. Trends between faces are barely tested. No measured case had a halogen, a precursor or a large ligand, or was on Mo or a silicide.", "In all 26 whole reactions that were checked against tabulated enthalpies (of metal halides, carbonyls and RuO₄), all four methods put the way from the gaseous precursor to the film too far uphill, by a mean 1.6 to 1.9 eV a molecule (47% to 57% of the mean size). Their spread doesn't show this error, and how it's shared among the steps is unknown.", "A random 162 steps were searched again on PET-MAD alone, about three times as hard and from another seed. In rev-vdW-DF2 its top was over 0.1 eV lower (about 14% of a typical barrier) in 24, and that much higher in 11. Only 10 of the lower ones were converged saddles that lead to the products, and those were at most 0.5 eV lower.", "As a test of the program alone, VASP made r²SCAN+rVV10 single points on the same structures for 1099 steps of smaller fragments without spin. Its barriers differed from our DFT code's by a mean 0.004 eV (0.6% of their mean size), and by at most 0.03."], "outcome": "The top is a saddle that was converged on DFT's forces, with a negative curvature along its mode. DFT relaxations from its two sides gave the structures before and after it. Those could stop at 0.05 eV/Å, so either may be a shelf and no true minimum. It's the highest point of a path of several stages, not all of which DFT followed.", "top_above_the_reactants_eV": {"rev-vdW-DF2": 1.35, "r²SCAN+rVV10": 1.43, "optB88-vdW": 1.43, "RPBE": 1.69, "range": "0.34 eV, 23% of their mean size (0.08 eV without RPBE)"}, "reaction_energy_eV": {"rev-vdW-DF2": 1.04, "r²SCAN+rVV10": 1.09, "optB88-vdW": 1.11, "RPBE": 1.38, "range": "0.34 eV, 29% of their mean size (0.07 eV without RPBE)", "signs": "agree"}, "rates": {"about": "By transition-state theory, at kT/h over the highest in free energy of the top and the two sides, with no tunnelling, diffusion or count of equivalent paths. Where two fragments meet, a constant is per site, and is to be multiplied by both coverages. The adsorbate's atoms vibrate harmonically on a rigid slab, with imaginary modes and those under 50 cm⁻¹ raised to that, which understates the entropy of what is loosely bound.", "°C": [200, 300, 400], "forward": {"rev-vdW-DF2_zero_point_change_to_the_top_eV": -0.06, "rev-vdW-DF2_prefactor_over_the_top_at_300_°C_per_s": "6.3e+12", "log10_rate_constant_per_s": {"rev-vdW-DF2": [-1.0, 1.4, 3.2], "r²SCAN+rVV10": [-1.9, 0.7, 2.6], "optB88-vdW": [-1.8, 0.8, 2.6], "RPBE": [-4.6, -1.5, 0.7], "range": [3.6, 2.9, 2.5], "range_without_RPBE": [0.9, 0.7, 0.6]}}, "backward": {"rev-vdW-DF2_zero_point_change_to_the_top_eV": -0.01, "rev-vdW-DF2_prefactor_over_the_top_at_300_°C_per_s": "5.6e+12", "log10_rate_constant_per_s": {"rev-vdW-DF2": [9.5, 10.1, 10.5], "r²SCAN+rVV10": [9.2, 9.8, 10.3], "optB88-vdW": [9.4, 10.0, 10.5], "RPBE": [9.5, 10.1, 10.5], "range": [0.3, 0.3, 0.2], "range_without_RPBE": [0.3, 0.3, 0.2]}}}, "in_rev-vdW-DF2": {"apart": {"Ni(cyclo[C(CHCH3)CHCHCHCH])*": "Ni to 2 Al and 2 Ni; C to 1 Al", "Ni*": "Ni to 2 Al and 2 Ni", "cyclo[C(CHCH3)CHCHCHCH]*": "C to 1 Al (×2); C to 1 Ni (×2); C to 1 Al and 1 Ni"}, "along_the_path": {"before": {"eV_against_the_top_on_the_structures_mesh": -0.39, "parting_Ni1–C11_Å": 2.02, "bonded": "Ni to 2 Al and 2 Ni; C to 1 Ni (×2); C to 1 Al"}, "top": {"eV_against_the_top_on_the_structures_mesh": 0.0, "parting_Ni1–C11_Å": 2.83, "bonded": "Ni to 2 Al and 2 Ni; C to 1 Ni (×3); C to 1 Al"}, "after": {"eV_against_the_top_on_the_structures_mesh": -0.06, "parting_Ni1–C11_Å": 3.24, "bonded": "Ni to 2 Al and 2 Ni; C to 1 Ni (×3); C to 1 Al; C to 1 Al and 1 Ni"}}, "at_the_top": {"bonds_to_the_slab_Å": {"Ni1–Ni(s)": [2.29, 2.33], "Ni1–Al(s)": [2.39, 2.52], "C6–Ni(s)": [2.09], "C8–Ni(s)": [2.29], "C9–Al(s)": [2.33], "C15–Ni(s)": [2.13]}, "own_bonds_Å": {"C2–C6": 1.51, "C6–C8": 1.43, "C8–C9": 1.46, "C9–C11": 1.42, "C11–C13": 1.41, "C8–C15": 1.48, "C13–C15": 1.44}, "bader_charge_e": -1.3, "bader_charges_e": {"Ni1": -0.61, "C2": 0.03, "C6": -0.12, "C8": -0.11, "C9": -0.31, "C11": -0.08, "C13": -0.1, "C15": -0.16}, "work_function_eV": {"clean": 4.89, "with_it": 3.96}, "d_band_centre_of_the_bonded_atoms_when_clean_eV": -1.53, "largest_move_of_a_slab_atom_Å": 0.3, "wavenumbers_cm-1": "54i 66 94 102 135 143 183 194 197 227 245 270 367 433 559 592 615 703 732 791 793 832 867 877 953 995 1022 1027 1037 1061 1165 1220 1264 1321 1353 1363 1365 1408 1425 1440 2899 2960 2972 2975 3000 3034 3123 3127", "structure_Å": "Ni1 0.00 0.00 1.44; C2 0.35 6.72 2.92; H3 0.19 6.61 4.01; H4 1.30 6.22 2.68; H5 0.49 7.79 2.70; C6 -0.83 6.15 2.17; H7 -1.77 6.67 2.40; C8 -1.00 4.73 2.10; C9 -0.01 3.69 2.36; H10 1.03 3.89 2.64; C11 -0.70 2.48 2.62; H12 -0.24 1.56 3.00; C13 -2.08 2.67 2.36; H14 -2.87 1.94 2.55; C15 -2.30 4.04 2.01; H16 -3.21 4.57 2.30; Al(s) -1.61 1.00 -0.03; Al(s) 1.67 -1.24 0.01; Ni(s) 1.05 1.19 -0.22; Ni(s) -0.88 -1.45 -0.16; Ni(s) -0.75 5.84 0.10; Al(s) 0.18 3.41 0.06; Ni(s) -2.45 3.43 -0.03"}}, "run_times": ["a search for a fragment's poses with the learned potential PET-MAD (80 atoms): 889 s on 16 vCPUs (AMD EPYC).", "a search for a step's saddles with the learned potential PET-MAD (80 atoms): 2,545 s on 16 vCPUs (AMD EPYC).", "rev-vdW-DF2 search for a saddle and its ends in our DFT code, with the learned potential PET-MAD choosing the steps (80 atoms): 409 s on 16 vCPUs (AMD EPYC).", "rev-vdW-DF2 relaxation of a slab in our DFT code (64 atoms): 23 s on 16 vCPUs (AMD EPYC).", "rev-vdW-DF2 single point on a slab in our DFT code, with a search for lower electronic states, 3 runs (64 to 80 atoms): 12 to 370 s each on 16 vCPUs (AMD EPYC).", "r²SCAN+rVV10 single point on a slab in our DFT code, with a search for lower electronic states, 2 runs (64 to 80 atoms): 68 to 169 s each on 16 vCPUs (AMD EPYC).", "optB88-vdW single point on a slab in our DFT code, with a search for lower electronic states, 2 runs (64 to 80 atoms): 25 to 44 s each on 16 vCPUs (AMD EPYC).", "RPBE single point on a slab in our DFT code, with a search for lower electronic states, 2 runs (64 to 80 atoms): 17 to 35 s each on 16 vCPUs (AMD EPYC).", "searches for saddles and their ends with a learned potential, and not DFT (80 atoms): 30 s on one shared H100.", "rev-vdW-DF2 force constants of an adsorbate by finite differences in our DFT code, 3 runs (80 atoms): 305 to 386 s each on 16 vCPUs (AMD EPYC)."]}